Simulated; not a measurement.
{"formula": "K3Sc2PuS6", "space_group": "C2/m", "property": "magnetic ground state among collinear orders", "method": {"name": "r²SCAN", "program": "dft", "known_error": "On compounds of Ce, Yb and the actinides in our tests, it told rightly whether a magnet has a net moment or is an antiferromagnet in 29 of 41, and gave moments to 30 of 43 that have no magnetic order."}, "notes": ["The moments are spins alone, and a site's is that within a sphere whose radius is about 0.4 of its atom's shortest bond.", "A partly filled 5f shell has several states in r²SCAN, and a calculation can end in one that is up to 0.1 eV per atom above the lowest, with another gap and another ranking of the magnetic orders.", "The moments on plutonium are the spins alone, without the orbital moment, which opposes the spin and is usually as large or larger. The real moments on plutonium, and their order, may be quite different, or they may vanish. With five 5f electrons plutonium's real moment is about 1 μB at most, and with six it is zero, so a larger spin here doesn't mean a larger real moment.", "r²SCAN puts the filled 5f levels of plutonium too high and the empty ones too low, so the real gap may be much wider than r²SCAN's."], "caution": "Some of these results are doubtful; see the notes after them.", "values": {"magnetic_order": "antiferromagnetic", "kind_of_order_is_decided_in_this_method": false, "net_moment_μB_per_formula_unit": 0.0, "site_moments_μB": {"Pu": [4.7, -4.7]}, "list_of_orders": [{"order": "the ground state's order (spins opposed in none of the Pu–Pu pairs at 6.81 Å, all at 6.84 Å and all at 7.62 Å)", "energy_meV_per_magnetic_atom": -0.4}, {"order": "spins opposed in none of the Pu–Pu pairs at 6.81 Å, all at 6.84 Å and none at 7.62 Å", "energy_meV_per_magnetic_atom": -0.3}, {"order": "spins opposed in all of the Pu–Pu pairs at 6.81 Å, half at 6.84 Å and none at 7.62 Å", "energy_meV_per_magnetic_atom": -0.3}, {"order": "spins opposed in all of the Pu–Pu pairs at 6.81 Å, half at 6.84 Å and all at 7.62 Å", "energy_meV_per_magnetic_atom": -0.3}, {"order": "parallel spins", "energy_meV_per_magnetic_atom": 0}]}, "structure": {"cell": {"a": 6.81, "b": 11.857, "c": 7.62, "beta": 107.47}, "sites": [["K", "2a", 0, 0, 0], ["K", "4g", 0, 0.3361, 0], ["Sc", "4h", 0, 0.1671, 0.5], ["Pu", "2d", 0, 0.5, 0.5], ["S", "4i", 0.2149, 0, 0.6958], ["S", "8j", 0.2405, 0.3243, 0.6964]], "relaxed_in": "r²SCAN", "starting_structure": "a calculated one from the Alexandria database"}, "ground_state": {"method": "r²SCAN", "program": "dft", "energy_above_hull_meV_per_atom": 12}, "notes_on_the_results": {"notes": ["By their coarse meshes of k-points, the list's energies can be several meV off.", "The lowest orders that were compared lie within 1 meV per magnetic atom of each other, so in this method the crystal would order only below about 10 K, if at all, unless other pairs of spins couple more strongly.", "The magnetic order is undecided, since the lowest states are too close to rank with confidence. One of them has a net moment of 5.0 μB per formula unit, and the values are for another. Spins are parallel out to 6.81 Å, and opposed in all of the Pu–Pu pairs at 6.84 Å and in all at 7.62 Å. With its spins parallel, the net moment is 5.00 μB per formula unit, which counts the spin outside the spheres too.", "This is the lowest state found from six collinear starts. The list's distances and energies, per Pu, are from rougher runs with fewer k-points, on the structure relaxed from parallel spins. With the full k-points, and relaxed only where that promised a gain, this state lies 0.4 meV per Pu below parallel spins. Relaxing this order promised next to no gain, so its structure is the one to which the parallel start relaxed. The gap depends on the order: in r²SCAN and on the same k-points, another state, with a net moment of 5.0 μB per formula unit, has a gap that is 0.06 eV narrower. The list leaves out further states, from 0.0 up.", "Its bands and formation energy have no values with spin–orbit coupling, since the further runs for that didn't find the crystal's gap again, even without the coupling.", "The sizes of their spin moments in μB with the coupling, and in brackets without it, are: Pu 4.51 (4.70)."]}}